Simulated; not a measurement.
{"formula": "CsTl2HgBr6", "space_group": "Cm", "property": "electric field gradients and quadrupole couplings", "method": {"name": "r²SCAN+rVV10", "program": "dft", "known_error": "These runs use's own PAW data, which differ from the ground state's."}, "notes": ["The gradients are for atoms at rest. Vzz is the tensor's principal value of largest size. A coupling is the size of eQVzz/h, for the isotope's tabulated quadrupole moment Q (Stone, IAEA, INDC(NDS)-0833, 2021). A site's number counts its element's sites in the structure's order.", "Spin–orbit coupling is left out, which can move the gradients at and beside Tl and Hg. In our tests it moved some heavy elements' by next to nothing, and Bi's in Bi₂Se₃ by over half.", "We haven't compared a gradient at Tl and Hg with measurement, so the known error doesn't cover it."], "caution": "Some of these results are doubtful; see the notes after them.", "structure": {"cell": {"a": 11.354, "b": 10.493, "c": 7.846, "beta": 129.66}, "sites": [["Cs", "2a", 0, 0, 0], ["Tl", "4b", 0.0172, 0.2924, 0.5495], ["Hg", "2a", 0.3192, 0, 0.8248], ["Br", "2a", 0.0216, 0, 0.4794], ["Br", "2a", 0.5762, 0, 0.9101], ["Br", "4b", 0.2588, 0.2819, 0.516], ["Br", "4b", 0.2904, 0.1937, 0.0308]], "relaxed_in": "r²SCAN+rVV10", "starting_structure": "a calculated one from the Alexandria database"}, "values": {"sites": {"Cs": {"Vzz_1e21_V_per_m2": 3.2, "asymmetry": 0.73, "isotope": "133Cs", "quadrupole_coupling_size_MHz": 0.266, "highest_NQR_line_MHz": 0.054}, "Tl": {"Vzz_1e21_V_per_m2": -18.9, "asymmetry": 0.45}, "Hg": {"Vzz_1e21_V_per_m2": -20.8, "asymmetry": 0.01, "Vzz_axis": "towards a neighbouring Br", "isotope": "201Hg", "quadrupole_coupling_size_MHz": 195, "highest_NQR_line_MHz": 97.4}, "Br1": {"Vzz_1e21_V_per_m2": 22.5, "asymmetry": 0.77, "isotope": "79Br", "quadrupole_coupling_size_MHz": 168, "highest_NQR_line_MHz": 92.1}, "Br2": {"Vzz_1e21_V_per_m2": 36.0, "asymmetry": 0.24, "isotope": "79Br", "quadrupole_coupling_size_MHz": 269, "highest_NQR_line_MHz": 136}, "Br3": {"Vzz_1e21_V_per_m2": 38.3, "asymmetry": 0.12, "isotope": "79Br", "quadrupole_coupling_size_MHz": 286, "highest_NQR_line_MHz": 143}, "Br4": {"Vzz_1e21_V_per_m2": -16.1, "asymmetry": 0.93, "isotope": "79Br", "quadrupole_coupling_size_MHz": 120, "highest_NQR_line_MHz": 68.0}}}, "ground_state": {"method": "r²SCAN+rVV10", "program": "dft", "energy_above_hull_meV_per_atom": 100, "magnetic_order": "none"}, "notes_on_the_results": {"notes": ["At Cs, Tl, Br1, Br2, Br3 and Br4, a coarser mesh of k-points may change the gradient by up to a quarter, or by 0.04 × 10²¹ V/m² where it is small.", "Where the asymmetry is near 1, Vzz's sign and axis say little.", "The remaining notes are on the crystal's structure and ground state.", "The crystal's relaxation moved far from the starting structure."]}, "run_times": {"this_property": ["r²SCAN+rVV10 single point with electric field gradients (10 atoms, 1,100 k-points): 90 s on 16 vCPUs (Intel Xeon).", "r²SCAN+rVV10 single point with electric field gradients on a coarser k-mesh as a check (10 atoms, 504 k-points): 2.2 min on 4 vCPUs (Intel Xeon).", "Together these used 33 vCPU-minutes."]}}